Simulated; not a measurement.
{"formula": "VTeSe", "space_group": "C2/m", "property": "orbital make-up of the electronic states", "method": {"name": "r²SCAN+rVV10, with Löwdin's projections of the states", "program": "our DFT code", "known_error": "In our tests on 61 crystals, our DFT code and VASP agreed within 0.05 eV on a centre and 1 point on a share nine times in ten, but another choice of orbitals often changes a share by 10 to 60% of itself, and typically moves a centre by 0.1 eV, or by 0.3 for an early metal's d and 0.7 for a metal's p."}, "notes": ["Our DFT code projects the states on free atoms' orbitals, made orthogonal by Löwdin's method, and our own script averages over energy, so counts and shares are approximate.", "A shell's centre is the mean energy of the middle 80% of its filled states, over all its element's atoms, and its marks are the means around their 10% and 90% points. Its count includes its share of the bonds, so a formally empty shell has one too.", "Energies are from the Fermi level, and states are counted down to −17 eV. A shell may have gaps between its marks, so its centre is a mean and needn't be a level. Weight in a distant band can pull a mark far out, and the centre too.", "Densities of states are of both spins, and are converged to about 5%, except beside narrow peaks and in dips. Those at the Fermi level are averaged over about 0.1 eV, so beside a steep edge they take in its tail.", "The rest of the states lies in shells that aren't named, such as most elements' outer s, or in no orbital, as between the atoms. Most metals' empty p shells aren't projected on, so their neighbours' counts and shares take in part of that weight.", "These states are calculated without spin–orbit coupling, which would split Se 4p and Te 5p.", "The remaining notes are on the crystal's structure and ground state.", "Without a U, r²SCAN+rVV10 can turn an insulating sulfide or selenide with moments into a metal, as r²SCAN did GaV₄S₈ in our tests, though most such metals had no gap in HSE06 either.", "r²SCAN+rVV10 can give a metal moments that are too large, or that the real one lacks, and can choose the wrong order."], "caution": "The crystal's structure or ground state is in some doubt; see the notes after the results.", "values": {"filled_shells": {"V 3d": {"electrons_per_atom": 3.8, "centre_eV": -2.1, "lower_mark_eV": -5.0, "upper_mark_eV": -0.5}, "Te 5s": {"electrons_per_atom": 1.9, "centre_eV": -11.09, "lower_mark_eV": -12.1, "upper_mark_eV": -7.9}, "Te 5p": {"electrons_per_atom": 4.3, "centre_eV": -2.67, "lower_mark_eV": -4.9, "upper_mark_eV": -0.8}, "Se 4p": {"electrons_per_atom": 4.4, "centre_eV": -3.4, "lower_mark_eV": -5.0, "upper_mark_eV": -1.6}}, "states_at_the_fermi_level_per_eV_per_atom": 0.39, "mean_states_per_eV_per_atom_in_ranges_from_the_fermi_level": {"−1.5 to 0 eV": 0.66, "−0.3 to 0 eV": 0.37, "0 to 0.3 eV": 0.47, "0 to 1.5 eV": 0.65}, "shares_at_the_fermi_level_percent": {"V 3d": 60, "Te 5p": 28, "Se 4p": 9, "the rest": 2}, "states_at_the_fermi_level_per_eV_per_atom_of_its_element": {"V 3d": 0.71, "Te 5s": 0.005, "Te 5p": 0.32, "Se 4p": 0.11}}, "structure": {"cell": {"a": 13.245, "b": 3.385, "c": 6.449, "beta": 99.97}, "sites": [["V", "4i", 0.2452, 0, 0.2948], ["Te", "4i", 0.1314, 0, 0.8892], ["Se", "4i", 0.3753, 0, 0.6187]], "relaxed_in": "r²SCAN+rVV10", "starting_structure": "a calculated one from the Alexandria database"}, "ground_state": {"method": "r²SCAN+rVV10", "program": "our DFT code", "energy_above_hull_meV_per_atom": 76, "magnetic_order": "antiferromagnetic", "kind_of_order_is_decided_in_this_method": false}, "notes_on_the_results": {"notes": ["Within 1.5 eV of the Fermi level the density of states, per eV and atom and averaged over about 0.1 eV, is highest (1.23) at −0.95 eV. It stays above half of that from −1.38 to −0.58 eV. Within 1.5 eV of the Fermi level it is lowest (0.34) at +0.60 eV.", "The remaining notes are on the crystal's structure and ground state.", "The magnetic order is undecided, since the lowest states are too close to rank with confidence."]}, "run_times": {"this_property": ["Our DFT code, r²SCAN+rVV10 single point with density of states (12 atoms, 198 k-points, 1,045-point k-mesh for the density of states, spin-polarised): 70 s on 16 vCPUs (AMD EPYC)."]}}